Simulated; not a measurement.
{"conductor": "Al3Ti (D022)", "space_group": "I4/mmm (139)", "shape": "a free-standing (112) film", "atoms_in_the_bare_cut's_repeat": "Al9Ti3", "nominal_thickness_nm_at_r²SCAN's_lattice": 0.69, "series": ["The (112) films of Al3Ti (D022)", "Conductors' bare films of about 0.7 nm in thickness"], "about": "The ballistic conductance counts the channels that are open along the current, with the atoms at rest. It's the most that this perfect periodic structure could pass, with ideal contacts, and isn't a resistivity: a real line conducts far less once it's longer than a mean free path, and roughness can scatter its surface's states most.", "method": "Plane-wave PAW DFT in VASP, in r²SCAN, PBEsol and RPBE, at 450 eV, with the datasets Al and Ti_pv, about 15 Å of vacuum and no dipole correction. The structure is r²SCAN's, and in PBEsol and RPBE it's scaled evenly to that method's own bulk volume, without being relaxed again. The self-consistent run, which gives the work function, has a Gaussian smearing of 0.06 eV, and k-points that span 60 Å or more. In its fixed potential we took the bands and their slopes at 729 k-points in r²SCAN, on a mesh that is 3 times as fine near the Fermi level. Our own script then continued each level linearly across its cell of that mesh, found the chemical potential at 300 K, and averaged the number of open channels over the electrons' energies. The bulk's values are calculated likewise, along the same direction. The nominal thickness is that of a layer that holds the conductor's atoms at the bulk's mean volume for an atom. The excess energy is at 0 K, over as much of the bulk crystal as its atoms make. 1 fΩ m² is 10⁻¹⁵ Ω m², and one quantum is 77.5 µS.", "structure_found_by": "It's a flat cut through the crystal. It keeps r²SCAN's bulk lattice along its plane, in the shortest repeat. PBEsol relaxed all its atoms, both as cut and from a shaken start with no symmetry. The shaken one ended no lower, to within 5 meV, so r²SCAN then relaxed the other. Longer repeats and other packings weren't searched, so it needn't be the lowest form, and a real film might reconstruct or break up. r²SCAN's relaxation has 0.1 eV of smearing, and k-points that span 40 Å or more. With those it also tried a start with parallel moments and one with mixed signs. The cell is 0.097 eV lower with moments, so it was relaxed again with them, and the other methods start from those. Each method's final run also started from larger moments, whose state is taken, with no further relaxation, if it's over 3 meV lower. Another magnetic order may be lower still.", "tests": "Our sums gave free electrons' exact conductance within 1% in one, two and three dimensions, but they can miscount at a node or a small gap, usually upwards, unless the mesh there is very fine. Several metals' bulk conductances are within about 1% of those that a second code, our DFT code, gave by another method, and CoSi's and CuAl2's within 3%. A finer mesh moved most tested bulks' by at most about 1%. In seven films, of Cu, Ru, Mo, NiAl, MoP, CoSi and NbAs, a cutoff of 600 eV, 5 Å more vacuum, denser k-points or a finer mesh for the bands moved r²SCAN's conductance by at most 1.1%, its excess energy by 0.4% and its work function by 0.03 eV (0.7%). ", "lab_check": "The conductance hasn't been checked against measurements. The work functions missed our check, on 24 clean faces of ten elements, in films of 1.5 nm or more, against Derry, Kern and Worth's recommended values (as arXiv:1902.07811 quotes them). On average r²SCAN's were 0.28 eV (5.9%) off, PBEsol's 0.20 eV (4.2%) and RPBE's 0.41 eV (8.7%), mostly too low, where our mark was 5%. Their changes between faces were 38 to 43% off, against a mark of 35%, though about 89% had the right sign.", "doubts": ["Some of these results are doubtful; see the notes after them."], "results": {"r²SCAN": {"ballistic_conductance_along": {"[11-1]": {"in_quanta_of_2e2_over_h_per_nm_of_width": 3.28, "per_area_of_the_cross_section_per_fOhm_m2": 0.371, "the_bulk's_per_fOhm_m2": 0.516, "over_the_bulk's": 0.72, "quanta_with_the_chemical_potential_shifted_by_eV": {"-0.2": 4.68, "-0.1": 3.87, "+0.1": 3.25, "+0.2": 3.12}, "percent_in_the_up_spin": 55, "conductivity_over_the_bulk's_if_all_states_had_one_lifetime": 0.497}, "[1-10]": {"in_quanta_of_2e2_over_h_per_nm_of_width": 2.83, "per_area_of_the_cross_section_per_fOhm_m2": 0.32, "the_bulk's_per_fOhm_m2": 0.494, "over_the_bulk's": 0.648, "quanta_with_the_chemical_potential_shifted_by_eV": {"-0.2": 4.35, "-0.1": 3.45, "+0.1": 3.12, "+0.2": 3.61}, "percent_in_the_up_spin": 36, "conductivity_over_the_bulk's_if_all_states_had_one_lifetime": 0.371}}, "density_of_states_at_the_chemical_potential_per_eV_and_atom_of_the_conductor": 0.442, "the_bulk's_density_of_states": 0.395, "work_function_eV": 4.1, "excess_energy_eV_per_atom": 0.464, "excess_energy_per_nominal_surface_J_m2": 1.63, "moments_in_the_atoms'_spheres_muB": {"least": -0.01, "most": 0.82, "sum": 1.97}}, "PBEsol": {"lengths_scaled_by": 0.999, "ballistic_conductance_along": {"[11-1]": {"in_quanta_of_2e2_over_h_per_nm_of_width": 3.87, "per_area_of_the_cross_section_per_fOhm_m2": 0.438, "the_bulk's_per_fOhm_m2": 0.514, "over_the_bulk's": 0.852, "quanta_with_the_chemical_potential_shifted_by_eV": {"-0.2": 3.61, "-0.1": 3.88, "+0.1": 4.76, "+0.2": 4.6}, "conductivity_over_the_bulk's_if_all_states_had_one_lifetime": 0.434}, "[1-10]": {"in_quanta_of_2e2_over_h_per_nm_of_width": 4.66, "per_area_of_the_cross_section_per_fOhm_m2": 0.528, "the_bulk's_per_fOhm_m2": 0.49, "over_the_bulk's": 1.08, "quanta_with_the_chemical_potential_shifted_by_eV": {"-0.2": 4.49, "-0.1": 5.12, "+0.1": 4.13, "+0.2": 3.12}, "conductivity_over_the_bulk's_if_all_states_had_one_lifetime": 0.487}}, "density_of_states_at_the_chemical_potential_per_eV_and_atom_of_the_conductor": 0.94, "the_bulk's_density_of_states": 0.424, "work_function_eV": 4.21, "excess_energy_eV_per_atom": 0.488, "excess_energy_per_nominal_surface_J_m2": 1.72, "moments_in_the_atoms'_spheres_muB": "none"}, "RPBE": {"lengths_scaled_by": 1.0133, "ballistic_conductance_along": {"[11-1]": {"in_quanta_of_2e2_over_h_per_nm_of_width": 4.19, "per_area_of_the_cross_section_per_fOhm_m2": 0.468, "the_bulk's_per_fOhm_m2": 0.503, "over_the_bulk's": 0.931, "quanta_with_the_chemical_potential_shifted_by_eV": {"-0.2": 3.84, "-0.1": 4.03, "+0.1": 4.22, "+0.2": 3.44}, "percent_in_the_up_spin": 56, "conductivity_over_the_bulk's_if_all_states_had_one_lifetime": 0.552}, "[1-10]": {"in_quanta_of_2e2_over_h_per_nm_of_width": 3.97, "per_area_of_the_cross_section_per_fOhm_m2": 0.442, "the_bulk's_per_fOhm_m2": 0.479, "over_the_bulk's": 0.924, "quanta_with_the_chemical_potential_shifted_by_eV": {"-0.2": 4.72, "-0.1": 3.8, "+0.1": 3.95, "+0.2": 3.3}, "percent_in_the_up_spin": 38, "conductivity_over_the_bulk's_if_all_states_had_one_lifetime": 0.489}}, "density_of_states_at_the_chemical_potential_per_eV_and_atom_of_the_conductor": 0.793, "the_bulk's_density_of_states": 0.438, "work_function_eV": 4.0, "excess_energy_eV_per_atom": 0.413, "excess_energy_per_nominal_surface_J_m2": 1.41, "moments_in_the_atoms'_spheres_muB": {"least": 0.0, "most": 0.51, "sum": 1.34}}}, "agreement_on_the_conductance_per_area": {"[11-1]": {"range_across_methods_as_percent_of_their_mean": 23, "it_is": "below the bulk's in every method"}, "[1-10]": {"range_across_methods_as_percent_of_their_mean": 48, "it_is": "above the bulk's in some methods, and below it in others"}}, "inside_the_film": {"about": "In r²SCAN. The shares of the conductance along [11-1] weigh each state by its projections on the atoms' spheres, which favour d orbitals.", "layers": 3, "spacings_of_the_top_layers_in_the_bulk_and_here_A": [[2.285, 2.288], [2.285, 2.288]], "percent_of_the_conductance_by_layer_from_the_top": [["Al3Ti", 36.2], ["Al3Ti", 27.6], ["Al3Ti", 36.2]]}, "structure_in_r²SCAN": {"repeat_A": [[5.0601, 0.0, 0.0], [0.0, 5.4056, 0.0]], "currents'_directions": {"[11-1]": [1.0, 0.0, 0.0], "[1-10]": [0.0, 1.0, 0.0]}, "atoms_A": [["Al", 4.652, 1.317, 7.529], ["Al", 4.652, 4.089, 7.529], ["Al", 2.007, 2.703, 7.446], ["Ti", 2.173, 0.0, 7.546], ["Al", 1.086, 4.062, 9.8], ["Al", 1.086, 1.344, 9.8], ["Al", 3.616, 0.0, 9.8], ["Ti", 3.616, 2.703, 9.8], ["Al", 2.581, 1.317, 12.071], ["Al", 2.581, 4.089, 12.071], ["Al", 0.166, 2.703, 12.154], ["Ti", 0.0, 0.0, 12.054]], "their_moments_muB": [0.0, 0.0, 0.01, 0.8, 0.0, 0.0, -0.01, 0.35, 0.0, 0.0, 0.01, 0.8]}, "notes_on_the_results": {"doubts": ["It has moments in r²SCAN, unlike the bulk in these runs. r²SCAN tends to overestimate a metal's moments, so they may be too large or spurious.", "The methods differ by over half on the largest moment, which is part of their spread."]}, "run_times": ["r²SCAN relaxation of a bulk crystal, in VASP, 2 runs (4 atoms): 65 to 144 s each on 16 vCPUs (AMD EPYC).", "r²SCAN bands of a bulk crystal, in VASP (4 atoms): 1,360 s on 32 vCPUs (Intel Xeon).", "PBEsol relaxation of a bulk crystal, in VASP, 2 runs (4 atoms): 24 to 29 s each on 16 vCPUs (AMD EPYC, Intel Xeon).", "PBEsol bands of a bulk crystal, in VASP (4 atoms): 480 s on 32 vCPUs (AMD EPYC).", "RPBE relaxation of a bulk crystal, in VASP, 2 runs (4 atoms): 26 to 50 s each on 16 vCPUs (AMD EPYC).", "RPBE bands of a bulk crystal, in VASP (4 atoms): 1,020 s on 32 vCPUs (AMD EPYC).", "PBEsol relaxation of a film, in VASP, 2 runs (12 atoms): 146 to 222 s each on 16 vCPUs (AMD EPYC).", "r²SCAN relaxation of a film, in VASP, 2 runs (12 atoms): 243 to 1,285 s each on 16 vCPUs (AMD EPYC).", "r²SCAN single point of a film, in VASP, 3 runs (12 atoms): 352 to 1,019 s each on 16 vCPUs (AMD EPYC).", "r²SCAN bands of a film, in VASP (12 atoms): 10,863 s on 16 vCPUs (AMD EPYC).", "r²SCAN single point of a bulk crystal, in VASP (4 atoms): 827 s on 16 vCPUs (AMD EPYC).", "PBEsol bands of a film, in VASP (12 atoms): 3,014 s on 16 vCPUs (AMD EPYC).", "PBEsol single point of a film, in VASP (12 atoms): 341 s on 16 vCPUs (AMD EPYC).", "PBEsol single point of a bulk crystal, in VASP (4 atoms): 248 s on 16 vCPUs (AMD EPYC).", "RPBE bands of a film, in VASP (12 atoms): 4,885 s on 16 vCPUs (AMD EPYC).", "RPBE single point of a film, in VASP (12 atoms): 370 s on 16 vCPUs (Intel Xeon).", "RPBE single point of a bulk crystal, in VASP (4 atoms): 174 s on 16 vCPUs (AMD EPYC)."]}